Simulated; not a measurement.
{"formula": "PdAu6", "space_group": "R-3m", "property": "relaxed structure and formation energy", "method": {"name": "r²SCAN", "program": "dft", "known_error": "On alloys and other crystals with few anions or none in our tests, it missed measured formation enthalpies by 0.05 eV per atom and volumes by 1.5% on average. Its competing phases and elements may have used any of our builds. Put on one zero, their energies agreed within 0.13 meV per atom in nine of ten, but about one magnetic run in fifty ended in another state."}, "notes": ["A learned potential took the relaxation's first steps, and DFT finished it. No distortion of lower symmetry was looked for, except any that an order of spins or orbitals brings, so the crystal may be unstable against one.", "The values with spin–orbit coupling rest on a further run, with no atom moved. All the others leave it out.", "The hull is built from a list of measured and predicted phases of these elements, in the same method. Most of those were relaxed by a learned potential and then loosely by DFT, which in a few left the potential's cell as it was.", "In our tests the cohesive energies of 22 transition metals missed by 0.4 eV per atom on average, and a compound carries its elements' errors in proportion.", "The states at the Fermi level are averaged over about 0.1 eV.", "A label such as Au1 counts that element's sites, in the structure's order.", "The formation energy is relative to fcc Pd (ferromagnetic in r²SCAN, unlike the real metal; the moments lower that metal by about 10 meV per Pd atom) and fcc Au.", "Our list of phases has no other structure of this formula, so none was compared."], "caution": "Some of these results are doubtful; see the notes after them.", "structure": {"cell": {"a": 4.597, "c": 19.765}, "sites": [["Pd", "3a", 0, 0, 0], ["Au", "6c", 0, 0, 0.1417], ["Au", "6c", 0, 0, 0.2857], ["Au", "6c", 0, 0, 0.4269]], "relaxed_in": "r²SCAN", "before_relaxation": {"source": "a calculated one from the Alexandria database", "space_group": "R-3m", "cell": {"a": 4.648, "c": 19.881}, "sites": [["Pd", "3a", 0, 0, 0], ["Au", "6c", 0, 0, 0.1417], ["Au", "6c", 0, 0, 0.2856], ["Au", "6c", 0, 0, 0.4271]]}}, "values": {"formation_energy_eV_per_atom": -0.031, "energy_above_hull_meV_per_atom": 25, "cohesive_energy_eV_per_atom": 3.55, "band_gap_eV": 0.0, "states_at_fermi_level_per_eV_per_atom": 0.28, "unenhanced_sommerfeld_coefficient_mJ_per_K2_per_mol_of_atoms": 0.67, "density_g_per_cm3": 17.74, "volume_Å3_per_atom": 17.23, "magnetic_order": "none", "formation_energy_with_spin_orbit_eV_per_atom": -0.032, "band_gap_with_spin_orbit_eV": 0.0, "states_at_fermi_level_with_spin_orbit_per_eV_per_atom": 0.3, "dimensions_of_bonding": 3, "is_polar": false, "nearest_neighbours_Å": {"Au–Au": 2.79, "Pd–Au": 2.8}, "neighbours": {"Pd": "14 Au (2 at 2.80, 6 at 2.82 and 6 at 3.24 Å)", "Au1": "1 Pd at 2.80 Å and 13 Au (7 at 2.82 to 2.85 and 6 at 3.24 to 3.29 Å)", "Au2": "11 Au (5 at 2.79 to 2.85 and 6 at 3.24 to 3.25 Å) and 3 Pd at 2.82 Å", "Au3": "11 Au (8 at 2.79 to 2.89 and 3 at 3.29 Å) and 3 Pd at 3.24 Å"}, "lowest_mixture_of_other_formulas": [{"formula": "PdAu5", "space_group": "Cmmm", "share_of_atoms": 0.571, "formation_energy_eV_per_atom": -0.064, "structure_is_from": "Alexandria"}, {"formula": "PdAu8", "space_group": "I4/mmm", "share_of_atoms": 0.429, "formation_energy_eV_per_atom": -0.044, "structure_is_from": "OQMD"}], "energy_above_that_mixture_meV_per_atom": 25}, "notes_on_the_results": {"notes": ["In a separate calculation of its elastic constants at 0 K, a strain lowered the structure's energy, so it came out mechanically unstable. These values are for it undistorted.", "The relaxed crystal is itself among the listed phases, one from Alexandria.", "No lower state came from starting with parallel or opposed spins."]}, "run_times": {"relaxation_and_ground_state": ["The learned potential PET-MAD, first guess at the structure, which DFT may not use (7 atoms): 11 s on 4 vCPUs (AMD EPYC).", "r²SCAN single point, 9 runs: from 7 s (7 atoms, 320 k-points, light settings) to 21 s (14 atoms, 169 k-points, spin-polarised, light settings) on 4 vCPUs (AMD EPYC), summing to 1.7 min.", "r²SCAN single point, 2 runs (14 atoms, spin-polarised, light settings): 17 s (196 k-points) and 18 s (160 k-points) on 16 vCPUs (AMD EPYC).", "r²SCAN relaxation (7 atoms, 320 k-points, 5 steps): 14 s on 4 vCPUs (AMD EPYC).", "r²SCAN relaxation (7 atoms, 864 k-points, 4 steps): 10 s on 16 vCPUs (AMD EPYC).", "r²SCAN single point with band energies (7 atoms, 392 k-points, bands at 168 k-points): 21 s on 4 vCPUs (AMD EPYC).", "r²SCAN single point with density of states (7 atoms, 196 k-points, 1,568-point k-mesh for the density of states): 16 s on 4 vCPUs (AMD EPYC).", "r²SCAN+SOC single point with density of states (7 atoms, 196 k-points, 1,568-point k-mesh for the density of states): 20 s on 16 vCPUs (AMD EPYC).", "Together these used 28 vCPU-minutes."]}}